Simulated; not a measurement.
{"formula": "C2H8NO2P", "space_group": "P2_1/c", "property": "relaxed structure and formation energy", "method": {"name": "r²SCAN+rVV10", "program": "dft", "known_error": "On molecular and organic crystals with hydrogen in our tests, none with a Hubbard U, it put 14 formation energies 0.1 eV per atom below their measured enthalpies, and made volumes 5% too small, on average. Its competing phases and elements may have used any of our builds. Put on one zero, their energies agreed within 0.13 meV per atom in nine of ten, but about one magnetic run in fifty ended in another state."}, "notes": ["A learned potential took the relaxation's first steps, and DFT finished it. No distortion of lower symmetry was looked for, except any that an order of spins or orbitals brings, so the crystal may be unstable against one.", "The hull is built from a list of measured and predicted phases of these elements, in the same method. Most of those were relaxed by a learned potential and then loosely by DFT, which in a few left the potential's cell as it was.", "The formation energy leaves out zero-point energy, which matters with so much hydrogen, and in our tests those of compounds rich in N–H bonds lay 0.06 to 0.19 eV per atom below their measured enthalpies.", "The cohesive energy is relative to free atoms, and not to free molecules.", "An organic compound can lie far above the hull and still keep, since its bonds change only over high barriers.", "The groups are judged by their atoms' distances, and leave out bonds to metals.", "A label such as C1 counts that element's sites, in the structure's order.", "The formation energy is relative to graphite, H₂ molecules, black P (measured enthalpies usually start from red P or else from white P, which lies higher), O₂ molecules and N₂ molecules.", "Our list of phases has no other structure of this formula, so none was compared.", "In a crystal of molecules, the gap in r²SCAN+rVV10 was typically 35 to 45% narrower than by G₀W₀ in our tests."], "values": {"formation_energy_eV_per_atom": -0.658, "energy_above_hull_meV_per_atom": 57, "cohesive_energy_eV_per_atom": 4.1, "band_gap_eV": 5.6, "gap_is_direct": false, "least_direct_gap_eV": 5.97, "density_g_per_cm3": 1.58, "volume_Å3_per_atom": 8.21, "magnetic_order": "none", "covalent_groups_of_non_metals_per_formula_unit": {"C2H8NO2P": 1}, "dimensions_of_bonding": 0, "is_polar": false, "nearest_neighbours_Å": {"H–N": 1.04, "C–H": 1.09, "P–O": 1.51}, "neighbours": {"C1": "2 H at 1.09 Å (109° apart), 1 N at 1.48 Å and 1 P at 1.83 Å (N–C–P 113°)", "C2": "3 H at 1.09 Å and 1 P at 1.80 Å", "H1, H2, H3, H6 and H8": "1 C at 1.09 Å", "H4, H5 and H7": "1 N at 1.04 to 1.05 Å, facing 1 O at 1.67 to 1.72 Å (N–H···O 167 to 174°)", "P": "2 O at 1.51 and 1.52 Å (115° apart) and 2 C at 1.80 and 1.83 Å", "O1 and O2": "1 P at 1.51 to 1.52 Å", "N": "3 H (1 at 1.04 and 2 at 1.05 Å) and 1 C at 1.48 Å"}, "lowest_mixture_of_other_formulas": [{"formula": "CH4", "space_group": "I-43m", "share_of_atoms": 0.461, "formation_energy_eV_per_atom": -0.258, "structure_is_from": "the Materials Project"}, {"formula": "(NH4)4P4O12", "space_group": "Cmce", "share_of_atoms": 0.429, "formation_energy_eV_per_atom": -1.334, "structure_is_from": "the Materials Project"}, {"formula": "C", "share_of_atoms": 0.051}, {"formula": "PN2H", "space_group": "P2_12_12_1", "share_of_atoms": 0.048, "formation_energy_eV_per_atom": -0.521, "structure_is_from": "the Materials Project"}, {"formula": "P", "share_of_atoms": 0.012}], "energy_above_that_mixture_meV_per_atom": 57}, "structure": {"cell": {"a": 5.848, "b": 6.115, "c": 13.043, "beta": 99.69}, "sites": [["C", "4e", 0.1391, 0.2296, 0.1431], ["C", "4e", 0.2828, 0.719, 0.9942], ["H", "4e", 0.1423, 0.0918, 0.6475], ["H", "4e", 0.1808, 0.7538, 0.0553], ["H", "4e", 0.2176, 0.1789, 0.0766], ["H", "4e", 0.2337, 0.2302, 0.3045], ["H", "4e", 0.2527, 0.5235, 0.7511], ["H", "4e", 0.2787, 0.5434, 0.9785], ["H", "4e", 0.4526, 0.1663, 0.2377], ["H", "4e", 0.4622, 0.7291, 0.5199], ["P", "4e", 0.1615, 0.6337, 0.3787], ["O", "4e", 0.1667, 0.1097, 0.8988], ["O", "4e", 0.2707, 0.7061, 0.2862], ["N", "4e", 0.2768, 0.1439, 0.2406]], "relaxed_in": "r²SCAN+rVV10", "before_relaxation": {"source": "a calculated one from the Materials Project", "space_group": "P2_1/c", "cell": {"a": 5.93, "b": 6.329, "c": 13.435, "beta": 98.92}, "sites": [["C", "4e", 0.1353, 0.2286, 0.1446], ["C", "4e", 0.275, 0.7134, 0.9902], ["H", "4e", 0.1415, 0.0977, 0.6454], ["H", "4e", 0.1705, 0.7491, 0.049], ["H", "4e", 0.2117, 0.173, 0.0798], ["H", "4e", 0.2332, 0.2419, 0.3017], ["H", "4e", 0.2539, 0.5101, 0.753], ["H", "4e", 0.271, 0.5427, 0.9755], ["H", "4e", 0.4479, 0.177, 0.2347], ["H", "4e", 0.4521, 0.7374, 0.5168], ["P", "4e", 0.1665, 0.644, 0.376], ["O", "4e", 0.1813, 0.0935, 0.8941], ["O", "4e", 0.2776, 0.726, 0.2874], ["N", "4e", 0.2736, 0.1528, 0.2397]]}}, "notes_on_the_results": {"notes": ["The strongest bonds, judged by their lengths, form separate C₂H₈PO₂N groups, and the shortest contact between those is H–O at 1.67 Å. Between atoms other than H it is O–N at 2.72 Å.", "The relaxed crystal is itself among the listed phases, one from the Materials Project, and the Materials Project or the COD lists a sample in its space group.", "No moments survive from a start with parallel spins.", "The band gap is indirect, from the zone-boundary point k = (0.5, 0, 0) to Γ. The least direct gap lies at a point near k = (0.08, 0, 0.08). Here k is in the reciprocal axes of the conventional cell."]}, "run_times": {"relaxation_and_ground_state": ["The learned potential PET-MAD, first guess at the structure, which DFT may not use (56 atoms): 29 s on 4 vCPUs (AMD EPYC).", "r²SCAN+rVV10 single point (56 atoms, 24 k-points, spin-polarised): 12 s on 16 vCPUs (AMD EPYC).", "r²SCAN+rVV10 relaxation, 2 runs (56 atoms): 18 s (96 k-points, 2 steps) and 24 s (24 k-points, 12 steps) on 16 vCPUs (AMD EPYC).", "r²SCAN+rVV10 single point with band energies, 3 runs (56 atoms, 24 k-points): from 7 s (bands at 10 k-points) to 18 s (bands at 76 k-points) on 16 vCPUs (AMD EPYC), summing to 35 s.", "Together these used 26 vCPU-minutes."]}}